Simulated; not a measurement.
{"title": "Electromigration barriers: the Al adatom on Al3Li(111)", "crystal": {"formula": "Al3Li", "structure": "L12", "space group": "Pm-3m (221)", "r²SCAN conventional cell's edges in Å, and its angles": [4.001, 4.001, 4.001, 90.0, 90.0, 90.0]}, "face": "A bare cut whose top atoms have shifted to the lowest form that was found within its own cell, 0.01 J/m² under the relaxed ideal cut in r²SCAN. The learned potentials PET-MAD and PET-OMat proposed such forms, and DFT relaxed their lowest few. Such a form can have a whole layer shifted, or two atoms exchanged. There was no search for a wider reconstruction or for segregation. It has Al and Li outermost. The face was chosen before that search, among relaxed ideal cuts. Of the 5 densest lattice planes that were compared, this had the lowest r²SCAN surface energy, as the mean of a cut's two sides.", "method": "Plane-wave PAW DFT, in a periodic slab of 60 atoms, 9.6 Å thick, with its lowest layers held, about 15 Å of vacuum and a dipole correction, at the perfect crystal's lattice at 0 K, with no spin–orbit coupling or zero-point energy. The learned potential PET-MAD proposed the starting structures, and gives none of the values. Structures and vibrations are r²SCAN's, without spin, with 0.25 eV of Gaussian smearing and k-points about 0.21 Å⁻¹ apart. Energies are single points on an interpolated mesh that is twice as fine, extrapolated from 0.15 eV of smearing to none, each with a search for lower electronic and magnetic states at 0.32 Å⁻¹. PBEsol and RPBE take those structures, scaled to their own volumes of the crystal. The smooth cutoff's middle is 360 eV in r²SCAN and 360 eV in the others. The vibrations of form 2, form 3, form 4, form 5 and the saddle of hop 1 were run separately, in 7 minutes on an H100, and aren't among its listed runs.", "lab_check": "This method missed its lab check. The main method differed from 11 measured barriers of a metal's own adatom, on faces of Al, Cu, Ir, Rh and W, by 22% on average (9 too high), and gave no value for 1 more. Our limit for passing is 20%. Vacancies, formation energies and compounds' faces are unchecked.", "our_tests": "In r²SCAN, on pure metals, larger slabs moved 47 defects' easiest barriers on average by 5% of their mean size (0.29 eV at most, and 8 by over 10%), their formation energies by 10% (0.22 eV, and 22), and 39 activation energies by 4% (0.28 eV, and 7). Denser k-points moved barriers and activation energies by under 1% on average, and δD's prefactor by up to twofold. Compounds' faces weren't tested so. A search can miss a lower form or route. ", "about": "As this defect travels it carries 1 Al atom with it. A migration barrier is the highest saddle of the lowest route found on which the defect advances without end, over the lowest form that has the same atoms, which needn't lie on that route. How much it carries depends on its number too, so the activation energy adds its formation energy, with atoms taken from or given to the bulk. That is an effective energy at 300 °C, with the chemical potentials that the bulk's single defects set at the exact composition. δD is its number per area in equilibrium, with its vibrations' entropy, times its diffusion coefficient and an atom's volume, on a terrace with no steps or thermal expansion. Neither δD nor the activation energy is given where it forms for under 0.15 eV in this slab, since a face with so cheap a defect wouldn't stay in this form. Rates are from classical harmonic transition-state theory, with the forms in equilibrium with each other, and are poor for barriers under about 0.15 eV. All methods use r²SCAN's vibrations of all the free atoms, in which any mode under 0.8 THz counts as that, but for a saddle's unstable one. Diffusion is that of a walk on the listed hops. A hop with no prefactor of its own takes that of r²SCAN's limiting one, and a form with no vibrations of its own takes the entropy of r²SCAN's lowest. The walk's count of parallel paths can be threefold off. The temperatures stand for a working chip, an accelerated test and the hottest step in making its wiring, at zero pressure. The current's force isn't calculated here. Lengths are in Å, volumes in Å³, charges in e and moments in μB. Bader charges are rough, and are left out where the program found their basins unstable. In r²SCAN the Al adatom on (111) rests at 0 K as Al on Li's site and Li adatom, which is 0.32 eV lower, and its barrier counts from there.", "search": {"about": "The potential tried the extra atom's hops, alone and in exchange with a neighbour. The defect could have at most two further misplaced atoms or empty sites, within about 5 Å, and no deeper than 1.6 Å. That width left out its displaced neighbours. It sought no saddle over 7 eV. r²SCAN screened the likely hops by single points, and refined the lowest routes by climbing-image elastic bands.", "on the potential": {"forms": 7, "elastic bands": 69}, "in r²SCAN": {"single points": 27, "relaxations": 7, "elastic bands": 3}}, "supercell": [[8.4873, -4.9002, 0.0], [8.4873, 4.9002, 0.0], [0.0, 0.0, 24.0]], "top layers of the clean face, in r²SCAN": {"Li": {"mean Bader charge": 0.86}, "Al": {"mean Bader charge": -0.29}}, "forms, with energies over each method's lowest": [{"form": 1, "energy, eV": {"r²SCAN": 0.0, "PBEsol": 0.0, "RPBE": 0.0}, "in r²SCAN": {"parts": [{"part": "Al on Li's site", "site's depth under the top": 0.0, "neighbours": {"Al": "2 at 2.80, 6 at 2.82 to 2.84", "Li": "1 at 2.85"}, "Bader charge": -0.04}, {"part": "Li adatom", "height over the top": 1.78, "straight beneath": "Al, 4.4 down", "neighbours": {"Al": "2 at 2.71, 1 at 2.75"}, "Bader charge": 0.88}], "the parts' distances from each other, from an antisite's lattice site": [3.64], "structure": {"elements, in order": "Li6Al18Li9Al28", "positions": [[2.8291, 1.6334, 6.5], [0.0, 0.0, 8.81], [8.4873, 1.6334, 6.5], [5.6582, 0.0, 8.81], [5.6582, -3.2668, 6.5], [11.3165, 0.0, 8.81], [7.0728, 4.0835, 6.5], [5.6582, 1.6334, 6.5], [12.731, -0.8167, 6.5], [4.2437, 2.4501, 8.81], [2.8291, 0.0, 8.81], [9.9019, -2.4501, 8.81], [4.2437, -0.8167, 6.5], [11.3165, 1.6334, 6.5], [1.4146, -0.8167, 6.5], [9.9019, 2.4501, 8.81], [8.4873, 0.0, 8.81], [7.0728, 2.4501, 8.81], [9.9019, -0.8167, 6.5], [8.4873, -3.2668, 6.5], [7.0728, -0.8167, 6.5], [7.0728, -2.4501, 8.81], [14.1456, 0.0, 8.81], [4.2437, -2.4501, 8.81], [14.1438, -1.6243, 11.0981], [2.8269, 1.6184, 13.4084], [2.8319, -1.6294, 11.1138], [8.4904, 1.6202, 13.4246], [2.8416, -0.0122, 16.0706], [8.485, -1.6258, 11.0982], [14.1487, 1.6422, 13.38], [8.5037, 0.0193, 16.0746], [11.389, 1.5921, 17.8561], [9.9005, -4.0818, 11.1145], [11.3057, -1.6179, 11.1336], [4.2504, 0.8228, 11.1115], [7.0608, 4.0778, 13.3951], [5.6587, 1.674, 13.3866], [12.7525, -0.8198, 13.4066], [11.3109, -0.0019, 15.6626], [12.757, -2.4444, 15.7034], [9.9028, -2.4401, 15.717], [7.0631, 0.823, 11.1128], [8.5007, 3.2816, 11.1367], [9.9038, 0.8222, 11.1254], [4.2282, -0.8101, 13.4334], [11.3059, 1.6505, 13.4339], [9.9285, 4.0689, 13.4411], [8.4809, -4.8628, 15.6914], [9.8625, 2.4891, 15.7519], [7.0359, 2.4764, 15.7072], [12.726, 0.8227, 11.1252], [5.6572, -1.6068, 11.1347], [7.0814, -4.0795, 11.1158], [9.8753, -0.8396, 13.4288], [8.4969, -3.2588, 13.3953], [7.0951, -0.8174, 13.4142], [5.6794, 0.0097, 15.685], [7.1083, -2.4524, 15.6969], [4.2896, -2.4411, 15.689], [14.1496, 0.0137, 15.7155]]}}}, {"form": 2, "energy, eV": {"r²SCAN": 0.04, "PBEsol": 0.03, "RPBE": 0.03}, "in r²SCAN": {"parts": [{"part": "Al on Li's site", "site's depth under the top": 0.0}, {"part": "Li adatom", "height over the top": 1.79, "straight beneath": "Al, 4.4 down", "neighbours": {"Al": "2 at 2.72, 1 at 2.75"}}], "the parts' distances from each other, from an antisite's lattice site": [3.72], "its vibrations' entropy over form 1's, in k": 0.3, "its share of these defects at 300 °C": 0.12}}, {"form": 3, "energy, eV": {"r²SCAN": 0.1, "PBEsol": 0.09, "RPBE": 0.09}, "in r²SCAN": {"parts": [{"part": "Al on Li's site", "site's depth under the top": 0.0}, {"part": "Li adatom", "height over the top": 1.78, "straight beneath": "Al, 6.7 down", "neighbours": {"Al": "1 at 2.73, 1 at 2.74, 1 at 2.79"}}], "the parts' distances from each other, from an antisite's lattice site": [3.6], "its vibrations' entropy over form 1's, in k": 1.1, "its share of these defects at 300 °C": 0.16}}, {"form": 4, "energy, eV": {"r²SCAN": 0.1, "PBEsol": 0.08, "RPBE": 0.09}, "in r²SCAN": {"parts": [{"part": "Al on Li's site", "site's depth under the top": 0.0}, {"part": "Li adatom", "height over the top": 1.78, "straight beneath": "Al, 4.4 down", "neighbours": {"Al": "1 at 2.70, 1 at 2.74, 1 at 2.83"}}], "the parts' distances from each other, from an antisite's lattice site": [2.55], "its vibrations' entropy over form 1's, in k": 1.5, "its share of these defects at 300 °C": 0.23}}, {"form": 5, "energy, eV": {"r²SCAN": 0.1, "PBEsol": 0.07, "RPBE": 0.08}, "in r²SCAN": {"parts": [{"part": "Al on Li's site", "site's depth under the top": 0.0}, {"part": "Li adatom", "height over the top": 1.79, "straight beneath": "Li, 4.5 down", "neighbours": {"Al": "2 at 2.71, 1 at 2.81"}}], "the parts' distances from each other, from an antisite's lattice site": [2.51], "its vibrations' entropy over form 1's, in k": 1.3, "its share of these defects at 300 °C": 0.09}}, {"form": 6, "energy, eV": {"r²SCAN": 0.32, "RPBE": 0.21}, "in r²SCAN": {"parts": [{"part": "Al adatom", "height over the top": 1.64, "straight beneath": "Al, 4.3 down", "neighbours": {"Al": "2 at 2.64, 1 at 2.66"}}]}}, {"form": 7, "energy, eV": {"r²SCAN": 0.54, "PBEsol": 0.62, "RPBE": 0.4}, "in r²SCAN": {"parts": [{"part": "Al adatom", "height over the top": 1.67, "straight beneath": "Al, 6.6 down", "neighbours": {"Al": "2 at 2.66, 1 at 2.71"}}]}}], "hops, with energies likewise": [{"hop": 1, "from form": 7, "to form": 6, "moves": ["Al goes 3.31 Å"], "saddle, eV": {"r²SCAN": 1.06, "PBEsol": 1.04, "RPBE": 0.82}, "r²SCAN Vineyard prefactor from form 1, THz": 30.0}, {"hop": 2, "from form": 6, "to form": 7, "moves": ["Al goes 3.25 Å"], "saddle, eV": {"r²SCAN": 1.14, "PBEsol": 1.09, "RPBE": 0.87}, "r²SCAN Vineyard prefactor from form 1, THz": 14.0}], "directions": {"along [10-1]": {"the hops in one period of r²SCAN's route, each in some orientation and sense": [2, 1], "limiting hop": {"r²SCAN": 2, "PBEsol": 2, "RPBE": 2}, "migration barrier, eV": {"r²SCAN": 1.14, "PBEsol": 1.09, "RPBE": 0.87, "spread": "0.27 eV, or 26% of their mean size"}, "form 1 isn't on this route, whose barrier from its own lowest form is, in eV": {"r²SCAN": 0.82, "PBEsol": 0.67, "RPBE": 0.66}, "activation energy, with its formation, eV": {"r²SCAN": 1.52, "PBEsol": 1.47, "RPBE": 1.29, "spread": "0.23 eV, or 16% of their mean size"}, "rates": {"r²SCAN unstable mode, i THz": 2.6, "r²SCAN Vineyard prefactor from form 1, in the fixed cell, THz": 14.0, "log10 of the passages over one such saddle each way, per second, over the number of defects in the lowest form": {"100 °C": {"r²SCAN": -2.2, "PBEsol": -1.6, "RPBE": 1.4, "spread": 3.6}, "300 °C": {"r²SCAN": 3.1, "PBEsol": 3.5, "RPBE": 5.5, "spread": 2.4}, "400 °C": {"r²SCAN": 4.6, "PBEsol": 4.9, "RPBE": 6.6, "spread": 2.0}}}, "log10 of the defect's own diffusion coefficient at 300 °C, in cm²/s": {"r²SCAN": -12.4, "PBEsol": -12.1, "RPBE": -10.1}, "log10 of δD, in cm³/s": {"100 °C": {"r²SCAN": -30.0, "PBEsol": -29.2, "RPBE": -26.9, "spread": 3.1}, "300 °C": {"r²SCAN": -22.9, "PBEsol": -22.3, "RPBE": -20.8, "spread": 2.1}, "400 °C": {"r²SCAN": -20.9, "PBEsol": -20.4, "RPBE": -19.1, "spread": 1.8}}, "limiting saddle, in r²SCAN": {"moving atoms": [{"element": "Al", "off the straight line": 1.12, "neighbours": {"Al": "1 at 2.60, 1 at 3.01, 1 at 3.31", "Li": "1 at 2.75"}, "Bader charge": 0.1}], "structure": {"elements, in order": "Li6Al18Li9Al28", "positions": [[2.8291, 1.6334, 6.5], [0.0, 0.0, 8.81], [8.4873, 1.6334, 6.5], [5.6582, 0.0, 8.81], [5.6582, -3.2668, 6.5], [11.3165, 0.0, 8.81], [7.0728, 4.0835, 6.5], [5.6582, 1.6334, 6.5], [12.731, -0.8167, 6.5], [4.2437, 2.4501, 8.81], [2.8291, 0.0, 8.81], [9.9019, -2.4501, 8.81], [4.2437, -0.8167, 6.5], [11.3165, 1.6334, 6.5], [1.4146, -0.8167, 6.5], [9.9019, 2.4501, 8.81], [8.4873, 0.0, 8.81], [7.0728, 2.4501, 8.81], [9.9019, -0.8167, 6.5], [8.4873, -3.2668, 6.5], [7.0728, -0.8167, 6.5], [7.0728, -2.4501, 8.81], [14.1456, 0.0, 8.81], [4.2437, -2.4501, 8.81], [14.1509, -1.6294, 11.0965], [2.8196, 1.6257, 13.3975], [14.1454, 0.0386, 16.2021], [2.8315, -1.6237, 11.0967], [8.4912, 1.605, 13.3957], [2.77, -0.0332, 15.782], [8.4848, -1.6283, 11.1169], [14.147, 1.6168, 13.4235], [8.4656, 0.0102, 16.1014], [9.8896, -4.0782, 11.119], [11.311, -1.6152, 11.1252], [4.2514, 0.8186, 11.1068], [7.052, 4.0632, 13.4224], [5.6687, 1.6355, 13.3964], [12.7458, -0.8061, 13.374], [11.3144, 0.0407, 15.6588], [12.7798, -2.319, 15.5823], [9.9067, -2.4537, 15.8541], [7.0667, 0.8087, 11.1176], [8.4827, 3.286, 11.1273], [9.9094, 0.8094, 11.1119], [4.2279, -0.8352, 13.4252], [11.3145, 1.6502, 13.3821], [9.8992, 4.0597, 13.4104], [8.4699, -4.8722, 15.7036], [9.9022, 2.4609, 15.6876], [7.0889, 2.4739, 15.7026], [12.7209, 0.828, 11.0982], [5.6619, -1.6097, 11.148], [7.0783, -4.0747, 11.1215], [9.8731, -0.8472, 13.457], [8.483, -3.2477, 13.4436], [7.0742, -0.8248, 13.477], [5.5582, 0.0758, 15.7848], [7.0715, -2.4119, 15.7474], [4.2057, -2.4304, 15.7098], [3.8373, 1.4165, 17.8656]]}}}, "across [10-1]": {"the hops in one period of r²SCAN's route, each in some orientation and sense": [2, 1], "limiting hop": {"r²SCAN": 2, "PBEsol": 2, "RPBE": 2}, "energies and rates": "the same as along [10-1]", "log10 of the defect's own diffusion coefficient at 300 °C, in cm²/s": {"r²SCAN": -12.0, "PBEsol": -11.7, "RPBE": -9.7}, "log10 of δD, in cm³/s": {"100 °C": {"r²SCAN": -29.6, "PBEsol": -28.8, "RPBE": -26.5, "spread": 3.1}, "300 °C": {"r²SCAN": -22.5, "PBEsol": -22.0, "RPBE": -20.5, "spread": 2.0}, "400 °C": {"r²SCAN": -20.5, "PBEsol": -20.1, "RPBE": -18.8, "spread": 1.7}}}}, "for reference, copper's adatom on (111), calculated alike": {"migration barrier, eV": {"r²SCAN": 0.05, "PBEsol": 0.05, "RPBE": 0.05}, "activation energy, with its formation, eV": {"r²SCAN": 0.94, "PBEsol": 0.99, "RPBE": 0.75}}, "doubts": ["Some of these results are doubtful; see the notes after them."], "notes_on_the_results": {"doubts": ["In r²SCAN the Li adatom on (111) forms for under 0.15 eV, so in equilibrium this face wouldn't stay in this form."]}, "run_times": ["r²SCAN relaxation of the crystal, and its stresses in each functional, in the DFT code (4 atoms): 23 s on 16 vCPUs (AMD EPYC).", "r²SCAN relaxation of the clean face in the DFT code (20 atoms): 5 s on 16 vCPUs (AMD EPYC).", "r²SCAN relaxation, 8 runs (60 to 61 atoms): 12 to 43 s each on 16 vCPUs (AMD EPYC, Intel Xeon).", "r²SCAN single point, with a search for lower electronic states, in the DFT code, 10 runs (60 to 61 atoms): 40 to 164 s each on 16 vCPUs (AMD EPYC, Intel Xeon).", "PBEsol single point, with a search for lower electronic states, in the DFT code, 10 runs (60 to 61 atoms): 28 to 64 s each on 16 vCPUs (AMD EPYC, Intel Xeon).", "RPBE single point, with a search for lower electronic states, in the DFT code, 10 runs (60 to 61 atoms): 24 to 189 s each on 16 vCPUs (AMD EPYC, Intel Xeon).", "r²SCAN vibrations in the DFT code (60 atoms): 519 s on 16 vCPUs (Intel Xeon).", "search for forms and paths on a learned potential (61 atoms): 462 s on 16 vCPUs (Intel Xeon).", "r²SCAN single points on proposed structures in the DFT code, 5 runs (61 atoms): 35 to 118 s each on 16 vCPUs (Intel Xeon).", "r²SCAN climbing-image elastic band in the DFT code, 3 runs (61 atoms): 159 to 275 s each on 16 vCPUs (AMD EPYC, Intel Xeon).", "r²SCAN vibrations, for some of the atoms, in the DFT code, 6 runs (61 atoms): 948 to 1,696 s each on 16 vCPUs (Intel Xeon)."]}